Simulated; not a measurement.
{"formula": "NbFe4Al", "space_group": "F-43m", "property": "magnetic ground state among collinear orders", "method": {"name": "r²SCAN", "program": "dft", "known_error": "On metals of V to Ni other than oxides and halides in our tests, it told rightly whether a magnet has a net moment or is an antiferromagnet in 82 of 96, made strong magnets' net moments 14% too large on average, and gave moments to 13 of 22 that have no magnetic order. Its competing phases and elements may have used any of our builds. Put on one zero, their energies agreed within 0.13 meV per atom in nine of ten, but about one magnetic run in fifty ended in another state."}, "notes": ["The moments are spins alone, and a site's is that within a sphere whose radius is about 0.4 of its atom's shortest bond.", "The polarisation is averaged over about 0.1 eV.", "Moments that are too large can reverse the polarisation's sign, as they do in iron.", "r²SCAN puts the magnetic metals Cr, Fe and Co too low in energy beside many of their compounds, so one that has been made can seem unstable, most of all where that element is among its competing phases.", "In our tests r²SCAN made most magnetic metals' net moments too large, a few by over half. A weak moment can be several times too large, and even a large one may not be real."], "caution": "Some of these results are doubtful; see the notes after them.", "structure": {"cell": {"a": 6.792}, "sites": [["Nb", "4a", 0, 0, 0], ["Fe", "16e", 0.6244, 0.6244, 0.6244], ["Al", "4c", 0.25, 0.25, 0.25]], "relaxed_in": "r²SCAN", "starting_structure": "a calculated one from the Alexandria database"}, "values": {"magnetic_order": "ferrimagnetic", "kind_of_order_is_decided_in_this_method": true, "net_moment_μB_per_formula_unit": 7.74, "magnetisation_T": 1.15, "site_moments_μB": {"Nb": -0.91, "Fe": 2.37, "Al": -0.11}, "spin_polarisation_at_fermi_level_percent": 17, "list_of_orders": [{"order": "the ground state's order (spins opposed in none of the Fe–Fe pairs at 2.39 Å, none at 2.41 Å and all of the Fe–Nb pairs at 2.82 Å)", "energy_meV_per_magnetic_atom": 0}, {"order": "spins opposed in half of the Fe–Fe pairs at 2.39 Å, none at 2.41 Å and 3/4 of the Fe–Nb pairs at 2.82 Å (0.4 μB on Nb)", "energy_meV_per_magnetic_atom": 112}, {"order": "spins opposed in 2/3 of the Fe–Fe pairs at 2.39 Å and none at 2.41 Å (no moment on Nb)", "energy_meV_per_magnetic_atom": 170}]}, "ground_state": {"method": "r²SCAN", "program": "dft", "energy_above_hull_meV_per_atom": 35}, "notes_on_the_results": {"notes": ["By their coarse meshes of k-points, the list's energies can be several meV off.", "This is the lowest state found from 15 collinear starts. The list's distances and energies, per Fe, are from rougher runs with fewer k-points, on the structure relaxed from parallel spins. Some spins of a parallel start turned over by themselves, so there is no relaxed parallel state to compare with. The list leaves out further states, from +225 up."]}}